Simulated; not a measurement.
{"material": "amorphous SiO₂/largely crystalline HfO₂ with an oxide layer of 75% Mg and 25% La", "family": "dipole layers between amorphous silica and largely crystalline hafnia", "design": {"dopant": "La", "codopant": "Mg", "share": 75}, "added_cations_1e14_per_cm2": {"La": 1.81, "Mg": 5.44}, "method": "Learned potentials made this structure. NEP89 quenched the two films, and PET-MAD relaxed them, and then, with every mass set to 25 u, melted the middle of the stack at 5000 K, held it at 3200 K for 4.5 ps, cooled it to 1400 K in 9 ps and then to 100 K, and relaxed it. r²SCAN at 500 eV (PAW, Γ point, dipole correction) then relaxed it for up to 12 steps, towards 0.12 eV/Å. Atoms tagged 0 stayed where the potentials put them, and those tagged 2 moved as one body. The undoped stacks' and crystalline oxides' values were calculated beforehand in the DFT code, with the same PAW files. A threshold shift is the vacuum step of a blank, which is the same stack with a layer of HfO₂, less this stack's.", "check_against_measurements": "This method missed its check: for six elements, differences between mean shifts were 0.32 V off, where 0.25 was allowed and predicting no change gives 0.44. That supports a large change's direction, and not its size. The other quantities are unchecked.", "limits": "There is no silicon channel, gate metal or fixed charge, and the layer was put at the interface by hand. The potentials have no explicit long-range electrostatics. PET-MAD's energies favour large dipoles more than r²SCAN's do, so it probably exaggerates differences between layers. The slab's free faces can set its gap. The melt's height is fixed by an assumed volume for each oxide, which the added thickness mostly repeats.", "note": "This is one small glass. Its step scatters from glass to glass by 0.6 to 1.2 V, depending on the layer, so only the mean of many is a prediction. A state's shares are as the DFT code divides it among the atoms, and another division would give other shares.", "zero_of_the_shifts": "The blank only adds HfO₂ to HfO₂, which should shift nothing, yet its vacuum step lies 0.26 ± 0.05 V from that of the stack with no layer, for an unknown cause. So the zero of these shifts is unsure by about that much, and those from the blank were mostly more negative than the measured ones.", "threshold_shift_of_all_cells_V": {"mean": -0.414, "standard_error": 0.083, "cells": 127, "mean_from_the_stack_with_no_layer": -0.152}, "r2SCAN": {"vacuum_step_hafnia_less_silica_eV": -0.967, "slab_gap_eV": 4.118, "highest_filled_state_shares": {"O": 0.95, "Si": 0.01, "Hf": 0.01, "Mg": 0.02, "La": 0.0}, "lowest_empty_state_shares": {"O": 0.4, "Si": 0.0, "Hf": 0.59, "Mg": 0.0, "La": 0.0}, "threshold_shift_V": -0.329, "largest_force_left_eV_per_angstrom": 0.11, "dopants": {"La": {"effective_coordination_number": 4.08, "oxygen_bond_angstrom": 2.349, "share_of_its_oxygens_on_Si": 0.78, "share_of_its_oxygens_on_Hf": 0.33}, "Mg": {"effective_coordination_number": 4.26, "oxygen_bond_angstrom": 2.014, "share_of_its_oxygens_on_Si": 0.68, "share_of_its_oxygens_on_Hf": 0.59}}, "Si_O_Si_bridges": 37, "oxygens_on_one_Si": 22, "O_O_bonds": 0}, "structure_from_the_learned_potentials": {"cell_angstrom": [10.5, 10.5, 28.0], "elements": "O O Si O O O O Si O O O Si O O O Si O Si Si O O O O O O O Si O Si Si O O O Si O O Si O Si O Si O O O O Si O O Si O Si O O O O Si O O Si O O Si Si O O Si Si O Si Si O O O O Hf O O O O O O O O O Hf Hf O Hf Hf O O Hf O Hf O O O Hf O Hf Hf O O O O O O Hf Hf O O O Hf Hf O O Hf O Hf O O Hf O O O Hf O O O O Hf Hf O Hf O O O Hf O O O O Hf Hf Mg O Mg O La O O O O O Mg O Mg Mg O La Mg", "tags": "10001001100001100100101100100110101011111001100111110011100001001111001122121112221222121112211211212121222122111212121122221221111222112111212111111111111111111", "positions_angstrom": [[6.407, 9.083, 9.797], [10.329, 9.98, 5.334], [3.38, 1.358, 6.037], [6.757, 5.049, 8.23], [0.884, 9.209, 9.712], [6.169, 8.656, 5.533], [4.841, 9.188, 7.716], [8.819, 7.572, 13.567], [1.048, 5.694, 14.628], [3.032, 5.545, 5.108], [8.821, 7.913, 5.409], [7.364, 7.682, 6.077], [7.902, 3.769, 6.262], [8.798, 9.752, 9.03], [3.197, 2.131, 10.323], [0.332, 0.782, 6.152], [10.494, 8.426, 7.442], [4.18, 2.096, 9.051], [10.331, 9.633, 8.531], [9.469, 2.91, 8.258], [2.206, 3.264, 15.196], [4.723, 3.605, 8.858], [6.845, 3.359, 10.466], [5.301, 0.896, 9.384], [10.488, 4.592, 6.553], [1.016, 7.548, 5.143], [10.17, 3.638, 9.568], [3.54, 8.05, 5.771], [9.413, 3.357, 6.697], [0.929, 4.299, 15.419], [2.412, 4.667, 11.118], [0.295, 0.471, 7.755], [1.933, 2.605, 12.611], [10.304, 8.426, 5.812], [8.458, 6.248, 12.748], [1.853, 0.997, 5.716], [2.238, 9.062, 10.626], [1.061, 7.24, 16.812], [8.022, 9.966, 14.985], [7.659, 9.726, 16.58], [2.108, 3.103, 11.088], [9.912, 2.078, 5.83], [6.963, 6.157, 5.773], [9.309, 4.446, 10.646], [0.654, 4.867, 8.984], [3.625, 4.202, 5.874], [1.872, 6.428, 7.274], [2.364, 7.547, 11.195], [7.793, 8.417, 9.154], [5.502, 5.539, 10.623], [5.967, 4.426, 9.567], [4.469, 9.188, 14.158], [3.558, 1.579, 7.644], [3.666, 2.724, 5.185], [3.65, 9.465, 9.954], [5.048, 9.772, 9.2], [9.89, 8.345, 12.557], [4.324, 0.111, 5.57], [2.386, 6.914, 5.79], [5.187, 4.408, 6.242], [7.48, 7.823, 7.676], [2.478, 2.05, 14.021], [4.714, 9.126, 6.114], [2.556, 3.998, 7.098], [1.976, 9.919, 11.986], [0.687, 7.224, 15.227], [4.632, 7.62, 14.644], [0.715, 2.66, 10.303], [6.7, 4.818, 6.619], [1.29, 4.928, 7.51], [9.559, 7.288, 15.001], [9.422, 0.669, 12.114], [6.374, 5.602, 22.827], [1.124, 8.356, 21.067], [2.822, 3.107, 17.576], [1.116, 5.628, 20.875], [9.88, 10.255, 19.095], [1.312, 8.41, 14.315], [7.358, 7.036, 17.944], [4.628, 8.358, 21.055], [4.627, 0.383, 20.87], [6.375, 0.352, 22.823], [10.03, 3.481, 15.324], [2.872, 5.603, 22.821], [9.877, 9.476, 21.364], [8.123, 1.639, 22.46], [2.755, 4.396, 19.204], [8.123, 6.888, 22.457], [1.342, 0.437, 18.801], [2.992, 1.716, 19.041], [7.13, 0.754, 14.498], [4.624, 1.641, 22.454], [4.623, 3.106, 21.064], [4.696, 0.561, 18.632], [6.24, 4.688, 19.194], [9.874, 8.041, 22.892], [1.138, 4.542, 17.04], [8.136, 2.606, 14.965], [6.372, 8.043, 22.879], [4.346, 5.786, 18.844], [4.624, 6.893, 22.448], [1.508, 9.921, 17.098], [6.372, 2.793, 22.888], [3.476, 7.419, 15.787], [1.12, 3.104, 21.064], [9.871, 5.599, 22.827], [8.13, 8.353, 21.067], [0.247, 10.151, 13.108], [9.87, 4.223, 21.357], [9.871, 2.791, 22.885], [4.411, 4.546, 17.271], [0.982, 1.997, 17.519], [8.258, 5.59, 18.799], [2.871, 4.224, 21.357], [6.427, 9.701, 19.041], [2.878, 8.042, 22.878], [2.827, 8.362, 17.394], [9.878, 0.35, 22.836], [8.071, 0.361, 18.454], [9.988, 4.286, 19.225], [2.872, 2.792, 22.884], [2.877, 9.475, 21.353], [8.13, 0.377, 20.879], [4.625, 5.628, 20.872], [2.563, 6.945, 18.885], [1.122, 1.639, 22.456], [2.879, 0.351, 22.821], [8.839, 1.543, 16.943], [8.59, 7.349, 10.004], [4.717, 7.577, 18.193], [6.138, 3.411, 17.449], [6.374, 4.224, 21.358], [8.121, 3.1, 21.064], [1.121, 6.89, 22.456], [4.611, 9.861, 16.966], [6.521, 1.746, 18.62], [8.122, 5.627, 20.875], [0.902, 5.872, 18.679], [9.804, 6.866, 18.925], [2.984, 9.68, 19.199], [1.12, 0.381, 20.875], [8.085, 4.159, 17.378], [6.381, 9.476, 21.353], [6.22, 8.315, 17.16], [7.698, 4.68, 11.834], [4.498, 2.001, 17.088], [9.852, 3.206, 17.527], [7.922, 3.099, 13.072], [7.419, 1.388, 11.684], [6.474, 3.281, 15.518], [1.364, 0.906, 14.402], [4.149, 6.836, 13.301], [9.588, 10.34, 14.866], [6.021, 7.372, 15.425], [2.88, 8.479, 13.149], [3.98, 1.629, 14.063], [0.354, 0.7, 16.084], [3.803, 5.992, 11.54], [7.729, 8.757, 13.934], [10.426, 6.544, 10.995], [4.855, 0.355, 15.134]]}, "structure_after_r2SCAN": {"cell_angstrom": [10.5, 10.5, 28.0], "elements": "O O Si O O O O Si O O O Si O O O Si O Si Si O O O O O O O Si O Si Si O O O Si O O Si O Si O Si O O O O Si O O Si O Si O O O O Si O O Si O O Si Si O O Si Si O Si Si O O O O Hf O O O O O O O O O Hf Hf O Hf Hf O O Hf O Hf O O O Hf O Hf Hf O O O O O O Hf Hf O O O Hf Hf O O Hf O Hf O O Hf O O O Hf O O O O Hf Hf O Hf O O O Hf O O O O Hf Hf Mg O Mg O La O O O O O Mg O Mg Mg O La Mg", "tags": "10001001100001100100101100100110101011111001100111110011100001001111001122121112221222121112211211212121222122111212121122221221111222112111212111111111111111111", "positions_angstrom": [[6.421, 9.062, 9.805], [10.329, 9.98, 5.334], [3.38, 1.358, 6.037], [6.757, 5.049, 8.23], [0.903, 9.206, 9.683], [6.169, 8.656, 5.533], [4.841, 9.188, 7.716], [8.687, 7.377, 13.496], [0.888, 5.456, 14.486], [3.032, 5.545, 5.108], [8.821, 7.913, 5.409], [7.364, 7.682, 6.077], [7.902, 3.769, 6.262], [8.793, 9.745, 9.03], [3.238, 2.052, 10.32], [0.332, 0.782, 6.152], [10.494, 8.426, 7.442], [4.204, 2.08, 9.04], [10.331, 9.633, 8.531], [9.469, 2.91, 8.258], [2.084, 3.049, 15.086], [4.723, 3.605, 8.858], [6.916, 3.232, 10.306], [5.327, 0.868, 9.352], [10.488, 4.592, 6.553], [1.016, 7.548, 5.143], [10.208, 3.581, 9.554], [3.54, 8.05, 5.771], [9.413, 3.357, 6.697], [0.779, 4.056, 15.278], [2.396, 4.535, 11.107], [0.295, 0.471, 7.755], [1.814, 2.421, 12.53], [10.304, 8.426, 5.812], [8.378, 6.049, 12.68], [1.853, 0.997, 5.716], [2.245, 8.97, 10.586], [0.943, 6.978, 16.681], [7.879, 9.738, 14.872], [7.531, 9.452, 16.462], [2.094, 2.977, 11.049], [9.912, 2.078, 5.83], [6.963, 6.157, 5.773], [9.357, 4.322, 10.676], [0.666, 4.836, 8.986], [3.625, 4.202, 5.874], [1.872, 6.428, 7.274], [2.35, 7.424, 11.066], [7.81, 8.393, 9.152], [5.587, 5.397, 10.682], [6.013, 4.359, 9.541], [4.448, 8.95, 14.068], [3.558, 1.579, 7.644], [3.666, 2.724, 5.185], [3.676, 9.424, 9.975], [5.056, 9.744, 9.202], [9.752, 8.177, 12.507], [4.324, 0.111, 5.57], [2.386, 6.914, 5.79], [5.187, 4.408, 6.242], [7.48, 7.823, 7.676], [2.349, 1.83, 13.928], [4.714, 9.126, 6.114], [2.556, 3.998, 7.098], [1.956, 9.748, 11.982], [0.559, 6.986, 15.105], [4.573, 7.374, 14.542], [0.754, 2.547, 10.183], [6.7, 4.818, 6.619], [1.29, 4.928, 7.51], [9.43, 7.092, 14.927], [9.443, 0.479, 11.931], [6.215, 5.315, 22.67], [0.965, 8.069, 20.91], [2.663, 2.847, 17.429], [0.957, 5.341, 20.718], [9.727, 10.0, 18.934], [1.208, 8.156, 14.194], [7.133, 6.797, 17.966], [4.469, 8.071, 20.898], [4.468, 0.096, 20.713], [6.216, 0.065, 22.666], [9.897, 3.225, 15.16], [2.713, 5.316, 22.664], [9.718, 9.189, 21.207], [7.963, 1.352, 22.303], [2.602, 4.126, 19.052], [7.964, 6.601, 22.3], [1.192, 0.175, 18.649], [2.839, 1.453, 18.892], [6.987, 0.528, 14.425], [4.465, 1.354, 22.296], [4.464, 2.819, 20.907], [4.549, 0.302, 18.499], [6.08, 4.38, 19.037], [9.715, 7.754, 22.735], [0.967, 4.288, 16.9], [7.968, 2.379, 14.847], [6.213, 7.756, 22.722], [4.194, 5.52, 18.694], [4.465, 6.606, 22.291], [1.364, 9.669, 16.947], [6.213, 2.506, 22.731], [3.38, 7.209, 15.652], [0.961, 2.817, 20.907], [9.712, 5.312, 22.67], [7.971, 8.066, 20.91], [0.168, 9.955, 13.01], [9.71, 3.936, 21.2], [9.712, 2.504, 22.728], [4.244, 4.291, 17.113], [0.82, 1.745, 17.388], [8.094, 5.3, 18.643], [2.712, 3.937, 21.2], [6.268, 9.442, 18.902], [2.718, 7.755, 22.721], [2.683, 8.103, 17.265], [9.718, 0.063, 22.679], [7.92, 0.094, 18.298], [9.824, 4.003, 19.072], [2.712, 2.505, 22.727], [2.718, 9.188, 21.196], [7.97, 0.09, 20.722], [4.466, 5.341, 20.714], [2.414, 6.67, 18.754], [0.963, 1.352, 22.299], [2.719, 0.064, 22.664], [8.693, 1.286, 16.795], [8.613, 7.314, 9.973], [4.546, 7.317, 18.056], [5.958, 3.146, 17.277], [6.215, 3.937, 21.201], [7.961, 2.812, 20.907], [0.962, 6.603, 22.299], [4.472, 9.606, 16.848], [6.369, 1.477, 18.443], [7.962, 5.34, 20.718], [0.752, 5.606, 18.538], [9.636, 6.58, 18.736], [2.827, 9.412, 19.052], [0.96, 0.094, 20.718], [7.927, 3.902, 17.178], [6.222, 9.188, 21.196], [6.07, 8.056, 17.059], [7.655, 4.488, 11.794], [4.339, 1.736, 16.938], [9.699, 2.953, 17.371], [7.817, 2.838, 12.942], [7.445, 1.202, 11.42], [6.287, 3.047, 15.347], [1.225, 0.707, 14.324], [4.071, 6.617, 13.202], [9.443, 10.11, 14.714], [5.935, 7.063, 15.343], [2.821, 8.264, 13.099], [3.838, 1.38, 13.959], [0.176, 0.45, 15.971], [3.811, 5.831, 11.457], [7.562, 8.522, 13.843], [10.408, 6.422, 11.007], [4.724, 0.134, 15.048]]}, "run_times": ["melt and quench of 2 cells with the learned potential PET-MAD, 64 runs (161 atoms): 1,964 to 5,217 s each on 4 vCPUs (AMD EPYC, Intel Xeon).", "r²SCAN relaxation, 127 runs (161 atoms): 102 to 968 s each on 16 vCPUs (AMD EPYC, Intel Xeon).", "HSE06 single point, 4 runs (161 atoms): 380 to 702 s each on 16 vCPUs (AMD EPYC, Intel Xeon)."]}